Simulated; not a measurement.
{"formula": "ScHfNi2", "space_group": "Fm-3m", "property": "Bader charges", "method": {"name": "r²SCAN, with Bader's analysis of the density", "program": "our DFT code", "known_error": "In our tests on over 100 crystals, our DFT code's and VASP's mean charges of an element differed by 0.01 e in the median, and by about 0.3 e at most, in perchlorates, where our DFT code's match a calculation with all the electrons."}, "notes": ["A Bader charge is not an oxidation state: in a salt it's usually smaller, and in an alloy it also counts how the atoms share the space.", "Our own script averages the atoms' charges, and gives any maximum of the density on a bond between two like atoms of a non-metal or metalloid to those atoms.", "Electrons between the atoms, as in an electride, count as an atom's unless the density has a maximum there.", "The values leave out spin–orbit coupling."], "values": {"mean_charges_e": {"Sc": 1.52, "Hf": 1.38, "Ni": -1.45}, "mean_basin_volumes_Å3": {"Sc": 10.4, "Hf": 14.8, "Ni": 18.8}}, "structure": {"cell": {"a": 6.306}, "sites": [["Sc", "4a", 0, 0, 0], ["Hf", "4b", 0.5, 0.5, 0.5], ["Ni", "8c", 0.25, 0.25, 0.25]], "relaxed_in": "r²SCAN", "starting_structure": "a calculated one from the Alexandria database"}, "ground_state": {"method": "r²SCAN", "program": "our DFT code", "energy_above_hull_meV_per_atom": 54, "magnetic_order": "none"}, "notes_on_the_results": {"notes": ["The remaining notes are on the crystal's structure and ground state.", "Another structure of this formula, one from Alexandria in space group Amm2, lies 38 meV per atom below the crystal."]}, "run_times": {"this_property": ["Our DFT code, r²SCAN single point with Bader charges (4 atoms, 15×15×15 k-mesh): 22 s on 4 vCPUs (Intel Xeon)."]}}